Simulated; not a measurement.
{"series": "Responses to fields and strains: Fluorite oxides with 4 Ce on cation sites, in a cell of 32 formula units, as a (111) film at 0% strain", "what_changes": "the host", "about": "These values are gathered from the members' own records, and the series may have further members that aren't given here. A pair of members is compared in the methods that have both. The methods disagree on it if two put it in opposite orders, each by more than any stated margin, and it's otherwise too close to tell if one is within that margin. Signs are counted likewise. A percentage is null where the mean size is within the margin. Agreement between methods doesn't show that they're right.", "quantities": [{"quantity": "the polar phase's static permittivity normal to the film", "methods_and_checks": ["DFT, for one domain at 0 K, from structures that the learned potential PET-MAD proposed. Each functional has its own relaxations. Against measurements, the static permittivity of stress-free cells in r²SCAN+rVV10 had errors of −31 to +145% (8 values) in HfO2 and its alloys and −11 to +27% (6 values) in ZrO2 and its alloys."], "members": [{"member": "Hf0.5Zr0.5O2", "r²SCAN+rVV10": 25.6, "r²SCAN": 26.5, "PBEsol": 27.2, "LDA": 25.5}, {"member": "HfO2", "r²SCAN+rVV10": 23.5, "r²SCAN": 24.4, "PBEsol": 25.1, "LDA": 23.7}, {"member": "ZrO2", "r²SCAN+rVV10": 27.9, "r²SCAN": 28.8, "PBEsol": 29.4, "LDA": 27.6}], "agreement": {"margin": 0.3, "all methods": {"on_each_member's_sign": {"agree": 3, "disagree": 0}, "on_each_pair's_order": {"agree": 3, "disagree": 0}}, "r²SCAN against r²SCAN+rVV10": {"on_each_member's_sign": {"agree": 3, "disagree": 0}, "on_each_pair's_order": {"agree": 3, "disagree": 0}, "mean_difference": 0.9, "mean_absolute_difference_as_percent_of_the_mean_size": 3.5, "mean_absolute_difference_in_changes_between_members_as_percent_of_their_mean_size": 0.0}, "PBEsol against r²SCAN+rVV10": {"on_each_member's_sign": {"agree": 3, "disagree": 0}, "on_each_pair's_order": {"agree": 3, "disagree": 0}, "mean_difference": 1.57, "mean_absolute_difference_as_percent_of_the_mean_size": 6.1, "mean_absolute_difference_in_changes_between_members_as_percent_of_their_mean_size": 2.3}, "LDA against r²SCAN+rVV10": {"on_each_member's_sign": {"agree": 3, "disagree": 0}, "on_each_pair's_order": {"agree": 3, "disagree": 0}, "mean_difference": -0.0667, "mean_absolute_difference_as_percent_of_the_mean_size": 0.8, "mean_absolute_difference_in_changes_between_members_as_percent_of_their_mean_size": 11.4}}}, {"quantity": "the polar phase's e33, in C/m²", "methods_and_checks": ["DFT, for one domain at 0 K, from structures that the learned potential PET-MAD proposed. Each functional has its own relaxations. Signs are for an axis along the polarisation, as counted from the fluorite structure. This quantity wasn't checked against measurements in HfO2 or ZrO2."], "members": [{"member": "Hf0.5Zr0.5O2", "r²SCAN+rVV10": -1.57, "r²SCAN": -1.39, "PBEsol": -1.44, "LDA": -1.6}, {"member": "HfO2", "r²SCAN+rVV10": -1.51, "r²SCAN": -1.36, "PBEsol": -1.4, "LDA": -1.52}, {"member": "ZrO2", "r²SCAN+rVV10": -1.75, "r²SCAN": -1.51, "PBEsol": -1.58, "LDA": -1.79}], "agreement": {"margin": 0.015, "all methods": {"on_each_member's_sign": {"agree": 3, "disagree": 0}, "on_each_pair's_order": {"agree": 3, "disagree": 0}}, "r²SCAN against r²SCAN+rVV10": {"on_each_member's_sign": {"agree": 3, "disagree": 0}, "on_each_pair's_order": {"agree": 3, "disagree": 0}, "mean_difference": 0.19, "mean_absolute_difference_as_percent_of_the_mean_size": 11.8, "mean_absolute_difference_in_changes_between_members_as_percent_of_their_mean_size": 37.5}, "PBEsol against r²SCAN+rVV10": {"on_each_member's_sign": {"agree": 3, "disagree": 0}, "on_each_pair's_order": {"agree": 3, "disagree": 0}, "mean_difference": 0.137, "mean_absolute_difference_as_percent_of_the_mean_size": 8.5, "mean_absolute_difference_in_changes_between_members_as_percent_of_their_mean_size": 25.0}, "LDA against r²SCAN+rVV10": {"on_each_member's_sign": {"agree": 3, "disagree": 0}, "on_each_pair's_order": {"agree": 3, "disagree": 0}, "mean_difference": -0.0267, "mean_absolute_difference_as_percent_of_the_mean_size": 1.7, "mean_absolute_difference_in_changes_between_members_as_percent_of_their_mean_size": 12.5}}}, {"quantity": "the polar phase's d33 with its plane clamped, in pm/V", "methods_and_checks": ["DFT, for one domain at 0 K, from structures that the learned potential PET-MAD proposed. Each functional has its own relaxations. Signs are for an axis along the polarisation, as counted from the fluorite structure. This quantity wasn't checked against measurements in HfO2 or ZrO2."], "members": [{"member": "Hf0.5Zr0.5O2", "r²SCAN+rVV10": -2.51, "r²SCAN": -2.86, "PBEsol": -2.26, "LDA": -1.77}, {"member": "HfO2", "r²SCAN+rVV10": -2.17, "r²SCAN": -2.55, "PBEsol": -2.03, "LDA": -1.57}, {"member": "ZrO2", "r²SCAN+rVV10": -2.63, "r²SCAN": -2.92, "PBEsol": -2.28, "LDA": -1.75}], "agreement": {"margin": 0.05, "all methods": {"on_each_member's_sign": {"agree": 3, "disagree": 0}, "on_each_pair's_order": {"agree": 2, "disagree": 0, "too_close_to_tell": 1}}, "r²SCAN against r²SCAN+rVV10": {"on_each_member's_sign": {"agree": 3, "disagree": 0}, "on_each_pair's_order": {"agree": 3, "disagree": 0}, "mean_difference": -0.34, "mean_absolute_difference_as_percent_of_the_mean_size": 14.0, "mean_absolute_difference_in_changes_between_members_as_percent_of_their_mean_size": 19.6}, "PBEsol against r²SCAN+rVV10": {"on_each_member's_sign": {"agree": 3, "disagree": 0}, "on_each_pair's_order": {"agree": 2, "disagree": 0, "too_close_to_tell": 1}, "mean_difference": 0.247, "mean_absolute_difference_as_percent_of_the_mean_size": 10.1, "mean_absolute_difference_in_changes_between_members_as_percent_of_their_mean_size": 45.7}, "LDA against r²SCAN+rVV10": {"on_each_member's_sign": {"agree": 3, "disagree": 0}, "on_each_pair's_order": {"agree": 2, "disagree": 0, "too_close_to_tell": 1}, "mean_difference": 0.74, "mean_absolute_difference_as_percent_of_the_mean_size": 30.4, "mean_absolute_difference_in_changes_between_members_as_percent_of_their_mean_size": 60.9}}}, {"quantity": "the tetragonal phase's static permittivity normal to the film, with its fourfold axis at about 55° to the film's normal", "methods_and_checks": ["DFT, for one domain at 0 K, from structures that the learned potential PET-MAD proposed. Each functional has its own relaxations. Against measurements, the static permittivity of stress-free cells in r²SCAN+rVV10 had errors of −31 to +145% (8 values) in HfO2 and its alloys and −11 to +27% (6 values) in ZrO2 and its alloys."], "members": [{"member": "Hf0.5Zr0.5O2", "note": "In r²SCAN+rVV10, r²SCAN and PBEsol the tetragonal cell has distorted with the cell's own period, and only 54 to 61% of the Hf and Zr that could have eight bonds keep them. That can halve its permittivity. The other methods are in a less distorted form.", "r²SCAN+rVV10": 37.3, "r²SCAN": 39.6, "PBEsol": 38.7, "LDA": 43.8}, {"member": "HfO2", "note": "In every method the tetragonal cell has distorted with the cell's own period, and only 21% of the Hf and Zr that could have eight bonds keep them. That can halve its permittivity.", "r²SCAN+rVV10": 26.3, "r²SCAN": 27.6, "PBEsol": 28.5, "LDA": 26.5}, {"member": "ZrO2", "r²SCAN+rVV10": 47.0, "r²SCAN": 54.8, "PBEsol": 48.4, "LDA": 38.1}], "agreement": {"margin": 0.4, "all methods": {"on_each_member's_sign": {"agree": 3, "disagree": 0}, "on_each_pair's_order": {"agree": 2, "disagree": 1}}, "r²SCAN against r²SCAN+rVV10": {"on_each_member's_sign": {"agree": 3, "disagree": 0}, "on_each_pair's_order": {"agree": 3, "disagree": 0}, "mean_difference": 3.8, "mean_absolute_difference_as_percent_of_the_mean_size": 10.3, "mean_absolute_difference_in_changes_between_members_as_percent_of_their_mean_size": 31.4}, "PBEsol against r²SCAN+rVV10": {"on_each_member's_sign": {"agree": 3, "disagree": 0}, "on_each_pair's_order": {"agree": 3, "disagree": 0}, "mean_difference": 1.67, "mean_absolute_difference_as_percent_of_the_mean_size": 4.5, "mean_absolute_difference_in_changes_between_members_as_percent_of_their_mean_size": 3.9}, "LDA against r²SCAN+rVV10": {"on_each_member's_sign": {"agree": 3, "disagree": 0}, "on_each_pair's_order": {"agree": 2, "disagree": 1}, "mean_difference": -0.733, "mean_absolute_difference_as_percent_of_the_mean_size": 14.1, "mean_absolute_difference_in_changes_between_members_as_percent_of_their_mean_size": 74.4}}}]}